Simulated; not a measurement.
{"formula": "BaAgSe2", "space_group": "P4/nmm", "property": "Bader charges", "method": {"name": "r²SCAN+rVV10, with Bader's analysis of the density", "program": "our DFT code", "known_error": "In our tests on over 100 crystals, our DFT code's and VASP's mean charges of an element differed by 0.01 e in the median, and by about 0.3 e at most, in perchlorates, where our DFT code's match a calculation with all the electrons."}, "notes": ["Sites are numbered by element in the order of the structure's list, and are given only where an element's atoms differ by 0.05 e or more.", "A Bader charge is not an oxidation state: in a salt it's usually smaller, and in an alloy it also counts how the atoms share the space.", "Our own script averages the atoms' charges, and gives any maximum of the density on a bond between two like atoms of a non-metal or metalloid to those atoms.", "Electrons between the atoms, as in an electride, count as an atom's unless the density has a maximum there."], "structure": {"origin_choice": 2, "cell": {"a": 4.357, "c": 11.043}, "sites": [["Ag", "2a", 0.75, 0.25, 0], ["Ba", "2c", 0.25, 0.25, 0.2818], ["Se", "2b", 0.75, 0.25, 0.5], ["Se", "2c", 0.25, 0.25, 0.8452]], "relaxed_in": "r²SCAN+rVV10", "starting_structure": "a calculated one from the Alexandria database"}, "values": {"mean_charges_e": {"Ag": 0.23, "Ba": 1.4, "Se": -0.81}, "charges_of_unlike_sites_e": {"Se1": -0.67, "Se2": -0.95}, "mean_basin_volumes_Å3": {"Ag": 19.9, "Ba": 25.8, "Se": 29.6}}, "ground_state": {"method": "r²SCAN+rVV10", "program": "our DFT code", "energy_above_hull_meV_per_atom": 58, "magnetic_order": "none"}, "run_times": {"this_property": ["Our DFT code, r²SCAN+rVV10 single point with Bader charges (8 atoms, 384 k-points): 24 s on 4 vCPUs (AMD EPYC)."]}}